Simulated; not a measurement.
{"formula": "Ca4Ag3F12", "space_group": "Im-3", "property": "magnetic ground state among collinear orders", "method": {"name": "r²SCAN", "program": "dft", "known_error": "On oxides and halides that come out as metals without a U in our tests, it told rightly whether a magnet has a net moment or is an antiferromagnet in 25 of 44, and gave moments to 32 of 38 that have no magnetic order. Its competing phases and elements may have used one too. Put on one zero, their energies agreed within 0.13 meV per atom in nine of ten, but about one magnetic run in fifty ended in another state."}, "notes": ["The moments are spins alone, and a site's is that within a sphere whose radius is about 0.4 of its atom's shortest bond.", "Without a U, r²SCAN can turn an insulating oxide or halide with moments into a metal.", "r²SCAN can give a metal moments that are too large, or that the real one lacks, and can choose the wrong order."], "caution": "Some of these results are doubtful; see the notes after them.", "values": {"magnetic_order": "ferromagnetic", "kind_of_order_is_decided_in_this_method": false, "net_moment_μB_per_formula_unit": 1.0, "magnetisation_T": 0.038, "site_moments_μB": {"Ag": 0.22}, "spin_polarisation_at_fermi_level_percent": -100, "whole_band_gap_of_the_insulating_spin_eV": 3.66, "list_of_orders": [{"order": "parallel spins", "energy_meV_per_magnetic_atom": 0}, {"order": "spins opposed in 2/3 of the Ag–Ag pairs at 4.25 Å", "energy_meV_per_magnetic_atom": 0.1}, {"order": "spins opposed in all of the Ag–Ag pairs at 4.25 Å", "energy_meV_per_magnetic_atom": 1.2}, {"order": "spins opposed in 1/3 of the Ag–Ag pairs at 4.25 Å", "energy_meV_per_magnetic_atom": 1.2}]}, "structure": {"cell": {"a": 8.499}, "sites": [["Ag", "6b", 0, 0.5, 0.5], ["Ca", "8c", 0.25, 0.25, 0.25], ["F", "24g", 0, 0.1914, 0.3156]], "relaxed_in": "r²SCAN", "starting_structure": "a calculated one from the Alexandria database"}, "ground_state": {"method": "r²SCAN", "program": "dft", "energy_above_hull_meV_per_atom": 82}, "notes_on_the_results": {"notes": ["By their coarse meshes of k-points, the list's energies can be several meV off.", "The polarisation is averaged over about 0.1 eV, and is negative since it favours the minority spin.", "The magnetic order is undecided, since the lowest states are too close to rank with confidence. One of them has a net moment of 0.3 μB per formula unit, and the values are for another.", "This is the lowest state found from five collinear starts. The list's distances and energies, per Ag, are from rougher runs with fewer k-points, on the structure relaxed from parallel spins. With the full k-points, and relaxed only where that promised a gain, the best other state lies 0.1 meV per Ag higher. The list leaves out the state without moments, which lies at +41.", "It is a half-metal, with its gap in the majority spin."]}}